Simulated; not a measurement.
{"material": "amorphous Ti₄₉Ge₃₄Al₁₇ oxide", "nominal_atomic_percent": {"Al": 5.83, "Ge": 11.66, "O": 65.69, "Ti": 16.81}, "how_its_cells_were_made": "The learned potential PET-MAD-S 1.6 cooled 6 melts of about 102 atoms (starting temperature 3200 to 3600 K) at 69 to 79 K/ps, with its pressure corrected to DFT's, to 45% of their starting temperature, and then to 300 K in a few ps. VASP, in r²SCAN+rVV10 without spin, then relaxed each glass's atoms and volume at 0 K. Springs kept the hot anions from pairing. So fast a quench leaves more disorder than a real glass has, and the composition may really crystallise or unmix.", "cell": "Number 6 of 6. One cell's values scatter about the glass's.", "atoms_in_the_cell": {"Al": 6, "Ge": 12, "O": 67, "Ti": 17}, "structure": {"method": "A learned potential's quench, last relaxed in r²SCAN+rVV10 by our DFT code.", "cubic_cell_side_angstrom": 10.559, "positions_angstrom": {"Al": [[5.99, 6.28, 2.89], [9.23, 5.33, 9.62], [5.98, 5.54, 8.53], [9.76, 3.49, 1.13], [0.34, 5.34, 6.76], [4.92, 4.94, 5.54]], "Ge": [[8.09, 4.52, 4.87], [2.25, 1.22, 8.63], [1.87, 4.31, 9.61], [1.5, 1.53, 3.16], [4.65, 5.52, 0.35], [6.57, 3.17, 1.71], [3.23, 7.99, 1.78], [10.37, 0.57, 0.82], [3.55, 9.1, 9.0], [9.78, 8.27, 9.56], [0.84, 6.24, 2.65], [10.52, 9.05, 6.75]], "O": [[9.24, 7.99, 6.25], [6.14, 4.9, 1.53], [6.16, 2.07, 0.42], [3.41, 1.59, 1.94], [9.48, 1.91, 10.39], [7.35, 7.53, 2.03], [2.14, 3.16, 3.47], [5.98, 7.46, 4.3], [7.75, 5.42, 3.39], [4.64, 4.96, 7.42], [9.97, 6.02, 8.15], [5.21, 9.43, 8.59], [9.01, 0.07, 2.04], [1.21, 0.01, 1.97], [9.96, 7.3, 2.7], [6.78, 1.7, 6.04], [3.15, 1.45, 6.92], [7.74, 5.31, 8.58], [9.67, 0.07, 6.86], [3.85, 8.91, 5.85], [8.89, 2.94, 4.77], [6.25, 10.33, 2.9], [2.66, 0.5, 4.08], [5.46, 2.49, 3.0], [5.29, 4.21, 9.73], [3.03, 5.62, 9.77], [6.45, 6.85, 7.11], [8.21, 2.77, 2.23], [8.35, 0.25, 4.49], [0.62, 3.78, 5.9], [4.79, 5.16, 3.73], [1.51, 6.66, 6.56], [0.45, 8.52, 8.37], [1.66, 4.68, 7.91], [4.62, 6.9, 1.69], [0.24, 4.22, 10.22], [0.69, 1.69, 7.86], [3.97, 9.74, 2.01], [3.64, 4.31, 1.36], [9.58, 6.89, 0.04], [8.21, 8.14, 8.69], [6.63, 4.53, 5.74], [6.9, 9.66, 0.32], [1.87, 6.86, 1.38], [5.51, 6.65, 9.82], [1.54, 6.03, 4.21], [9.02, 2.61, 7.49], [2.82, 2.82, 9.44], [1.35, 0.77, 10.24], [2.43, 10.04, 7.99], [3.76, 0.66, 9.8], [5.41, 2.11, 8.12], [2.78, 8.16, 3.48], [2.89, 8.85, 0.08], [10.33, 4.87, 2.25], [4.73, 0.57, 5.1], [3.93, 6.48, 5.76], [8.53, 4.69, 0.57], [6.63, 9.39, 6.33], [1.31, 9.21, 5.64], [4.21, 3.32, 5.29], [7.72, 0.38, 8.38], [9.69, 9.87, 10.24], [0.21, 1.33, 4.45], [3.47, 7.59, 8.18], [9.2, 5.46, 5.88], [0.08, 2.12, 2.02]], "Ti": [[8.76, 6.22, 1.88], [2.41, 7.47, 5.08], [5.52, 7.97, 5.88], [3.84, 3.67, 3.04], [10.39, 2.32, 6.12], [6.91, 9.46, 9.1], [2.85, 0.22, 0.85], [4.86, 2.44, 9.72], [4.96, 2.05, 6.29], [8.33, 6.63, 7.2], [2.92, 10.44, 5.86], [9.06, 1.48, 3.48], [4.61, 0.6, 3.22], [3.07, 6.0, 7.62], [9.41, 1.32, 8.61], [7.7, 0.23, 6.26], [7.48, 9.44, 1.99]]}}, "density": {"method": "The volume that VASP's r²SCAN+rVV10 gave after the learned potential's quench.", "known_error": "It was 4% from the measured density (root mean square) in 45 oxide glasses and dense films.", "g_per_cm3": 4.12}, "thermal_conductivity": {"method": "Calculated by the harmonic theory of Allen and Feldman, in r²SCAN+rVV10 without spin, by our plane-wave PAW DFT code. That relaxed the cell's atoms again at its volume, to 0.003 eV/Å, and found its force constants by perturbation theory, at 500 eV and Γ. They were interpolated to 4×4×4 wavevectors, with the long-ranged forces of the Born charges. A mode's diffusivity sums its couplings to the others by the heat flux, and we gave that sum's delta function a Gaussian's standard deviation of 1.3 meV, which is four spacings of the lower half of the modes. The modes have Bose–Einstein statistics, and the structure is frozen at every temperature. Anharmonicity, the long free paths of sound waves, any electrons' heat and a film's interfaces are left out.", "known_error": "It usually reads low, and it failed its check on films. For about 55 bulk oxide glasses at room temperature, it gave a median 0.8 of the measured value, and 0.65 to 1.1 for eight in ten. About a quarter of those were measured as diffusivities, which we multiplied by our own heat capacities. For 19 oxide and nitride films the median was 0.8 too, but that range was 0.5 to 1.6, and it predicted the changes between one laboratory's films no better than assuming none. In–Zn and In–Ga–Zn oxides read 0.45 to 0.75, and no oxide of Hf or Zr could be checked. Other temperatures are nearly unchecked, and the cold values can be much lower still, as Si₃N₄'s was at 100 K.", "at_300_k_w_per_m_k": 1.06, "along_x_y_and_z_at_300_k_w_per_m_k": [1.04, 0.953, 1.19], "by_temperature_w_per_m_k": {"100 K": 0.471, "150 K": 0.693, "200 K": 0.857, "250 K": 0.976, "300 K": 1.06, "400 K": 1.18, "500 K": 1.24, "600 K": 1.28}}, "dielectric_response": {"method": "Perturbation theory in r²SCAN+rVV10 by our DFT code, on a shifted 2×2×2 mesh, with the ions' part from the harmonic modes at Γ. One soft mode can dominate that part in a cell.", "known_error": "These weren't themselves checked against measurements. In 356 oxide cells both constants were a median 2% above those of a method in VASP, whose static constant erred by about 25% against measured oxides. That one was 1.6 to 1.8 times too high for five of nine films with much La or Zr, and only 0.4 to 0.6 of the four highest measured constants, those of Nb₂O₅, SrTa₂O₆, LaLuO₃ and a bismuth borate.", "electronic_dielectric_constant": 4.23, "static_dielectric_constant": 15.5, "mean_born_charges_e": {"Al": 3.23, "Ge": 3.94, "O": -2.18, "Ti": 4.68}}, "run_times": ["r²SCAN+rVV10 relaxation, perturbation theory with a field and Allen–Feldman sums in our DFT code (102 atoms): 530 s on 16 vCPUs (AMD EPYC)."]}